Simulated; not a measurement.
{"formula": "RuSi", "space_group": "Pm-3m", "property": "pair of antisites", "of": {"defect": "Ru and Si on each other's sites", "charge": 0}, "method": {"name": "r²SCAN supercell, relaxed in a fixed cell", "program": "dft", "known_error": "It wasn't checked against measurement; in seven tests a larger cell changed it by up to 0.34 eV, and may change it by more where the two atoms aren't neighbours or leave their sites."}, "notes": ["Two nearby atoms of unlike elements, from among Ru and Si, were exchanged in a supercell of 64 atoms that repeats every 10.1 Å, and all atoms were relaxed in the fixed cell.", "The remaining notes are on the crystal's structure and ground state.", "A real form can lie above another if it is made at high pressure or temperature. DFT can also misrank two forms, as r²SCAN puts rutile above anatase, and hcp Co above bcc."], "values": {"energy_to_exchange_two_nearby_atoms_eV": 3.76}, "structure": {"cell": {"a": 2.913}, "sites": [["Ru", "1a", 0, 0, 0], ["Si", "1b", 0.5, 0.5, 0.5]], "relaxed_in": "r²SCAN", "starting_structure": "a calculated one from the Materials Project"}, "ground_state": {"method": "r²SCAN", "program": "dft", "energy_above_hull_meV_per_atom": 10, "magnetic_order": "none"}, "notes_on_the_results": {"notes": ["The pair is Ru–Si (2.52 Å), whose exchange takes 3.76 eV.", "The mean distance to the atoms that were nearest to each site goes from 2.52 to 2.52 Å with Si on Ru's site (7 Si and 1 Ru, which end at 2.26 to 2.61 Å) and from 2.52 to 2.72 Å with Ru on Si's site (1 Si and 7 Ru, which end at 2.26 to 3.17 Å). The distances that shorten by 0.4 Å or more, to under 3.6 Å, are 3 Ru–Si from 2.91 to 2.46 Å. One Ru atom moves by 0.7 Å.", "A learned potential (PET-OMat) gave DFT its first guess, and found no other low minimum by pushing the atoms around this pair, leaving aside any in which it goes back.", "The remaining notes are on the crystal's structure and ground state.", "The crystal lies 10 meV per atom above another structure of this formula, one from the Materials Project in space group P2_13."]}, "run_times": {"this_property": ["The learned potential PET-OMat, relaxations of a supercell with an antisite pair (64 atoms, 1 defect position): 17 s on 16 vCPUs (Intel Xeon).", "r²SCAN relaxation in a fixed cell, 2 runs (64 atoms, 3×3×3 k-mesh): 40 s (6 steps) and 45 s (4 steps) on 16 vCPUs (AMD EPYC).", "r²SCAN single point, 3 runs (64 atoms): from 44 s (3×3×3 k-mesh, spin-polarised) to 1.8 min (6×6×6 k-mesh) on 16 vCPUs (AMD EPYC), summing to 3.6 min.", "r²SCAN single point, 2 runs (2 atoms): 4 s (864 k-points) and 5 s (6,912 k-points) on 4 vCPUs (AMD EPYC).", "Together these used 85 vCPU-minutes.", "Its runs, timed or not, include those on the perfect crystal."]}}